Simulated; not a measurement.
{"material": "amorphous Ta₈₄Al₁₆ oxide", "nominal_atomic_percent": {"Al": 4.79, "O": 70.06, "Ta": 25.15}, "how_its_cells_were_made": "The learned potential PET-MAD-S 1.6 cooled 6 melts of about 100 atoms (starting temperature 4300 to 4400 K) at 94 to 97 K/ps, with its pressure corrected to DFT's, to 45% of their starting temperature, and then to 300 K in a few ps. VASP, in r²SCAN+rVV10 without spin, then relaxed each glass's atoms and volume at 0 K. Springs kept the hot anions from pairing. So fast a quench leaves more disorder than a real glass has, and the composition may really crystallise or unmix.", "cell": "Number 5 of 6. One cell's values scatter about the glass's.", "atoms_in_the_cell": {"Al": 5, "O": 70, "Ta": 25}, "structure": {"method": "A learned potential's quench, last relaxed in r²SCAN+rVV10 by our DFT code.", "cubic_cell_side_angstrom": 11.126, "positions_angstrom": {"Al": [[2.81, 4.42, 3.77], [4.1, 1.62, 4.79], [10.81, 2.08, 7.11], [1.93, 10.71, 10.27], [3.87, 7.55, 3.56]], "O": [[9.62, 1.06, 3.77], [7.56, 10.54, 4.18], [8.08, 7.54, 4.34], [4.33, 6.26, 0.8], [5.59, 7.36, 3.05], [6.22, 4.05, 0.85], [5.76, 1.37, 4.35], [2.76, 11.12, 1.13], [5.92, 4.87, 3.41], [9.96, 3.17, 2.43], [0.41, 11.1, 2.73], [6.74, 0.29, 10.96], [3.43, 7.19, 7.79], [0.72, 7.04, 4.99], [8.3, 4.29, 8.29], [8.17, 3.43, 4.14], [1.71, 1.39, 10.43], [2.6, 4.98, 5.66], [9.32, 10.98, 1.29], [5.06, 9.42, 7.76], [7.94, 1.6, 6.06], [1.31, 5.71, 7.85], [6.12, 3.39, 7.05], [7.88, 5.99, 2.22], [5.82, 8.67, 5.38], [11.1, 0.55, 6.21], [2.44, 3.73, 10.79], [1.16, 6.35, 1.14], [3.99, 3.37, 4.64], [7.4, 2.61, 9.94], [0.54, 9.97, 0.12], [6.57, 7.12, 7.85], [1.03, 2.1, 1.75], [8.31, 8.81, 10.52], [3.51, 7.59, 5.34], [9.76, 5.67, 4.19], [10.41, 3.2, 5.82], [9.46, 2.09, 8.3], [5.02, 5.73, 6.3], [7.31, 1.71, 2.14], [4.11, 1.64, 6.56], [10.02, 9.03, 3.61], [1.15, 2.73, 7.84], [4.63, 1.92, 0.55], [3.02, 3.76, 2.01], [9.85, 2.11, 0.07], [3.03, 0.87, 3.69], [1.57, 8.68, 2.28], [9.51, 6.96, 6.67], [3.53, 4.02, 8.13], [3.58, 0.15, 9.38], [8.9, 4.9, 11.07], [1.23, 8.23, 7.41], [10.44, 9.3, 5.99], [6.93, 9.28, 1.92], [1.38, 10.06, 4.7], [3.9, 9.3, 3.27], [9.79, 7.73, 1.24], [8.93, 6.7, 9.25], [7.53, 5.47, 5.89], [6.76, 6.78, 0.12], [0.29, 7.52, 10.11], [0.95, 10.64, 8.67], [2.9, 10.5, 6.78], [2.53, 5.94, 10.05], [11.04, 4.18, 9.63], [2.61, 8.92, 10.14], [6.24, 0.89, 8.14], [3.09, 6.04, 3.05], [1.08, 4.07, 3.82]], "Ta": [[8.61, 6.84, 11.1], [1.92, 7.52, 9.21], [6.45, 2.14, 0.49], [4.43, 0.1, 7.82], [7.56, 1.38, 4.15], [10.44, 3.89, 4.12], [2.69, 5.37, 0.91], [10.04, 7.64, 4.98], [2.42, 10.38, 2.89], [10.68, 10.62, 4.41], [4.41, 4.02, 6.5], [2.07, 6.65, 6.26], [1.09, 10.13, 6.95], [8.14, 6.09, 7.63], [9.37, 3.45, 9.97], [1.73, 4.12, 8.93], [10.4, 1.44, 1.81], [7.45, 2.27, 7.78], [2.63, 2.0, 0.76], [6.8, 8.79, 3.79], [7.85, 10.14, 0.57], [7.63, 5.23, 4.04], [6.01, 5.76, 1.6], [0.43, 8.27, 0.82], [5.05, 7.73, 6.87]]}}, "density": {"method": "The volume that VASP's r²SCAN+rVV10 gave after the learned potential's quench.", "known_error": "It was 4% from the measured density (root mean square) in 45 oxide glasses and dense films.", "g_per_cm3": 6.97}, "thermal_conductivity": {"method": "Calculated by the harmonic theory of Allen and Feldman, in r²SCAN+rVV10 without spin, by our plane-wave PAW DFT code. That relaxed the cell's atoms again at its volume, to 0.003 eV/Å, and found its force constants by perturbation theory, at 500 eV and Γ. They were interpolated to 4×4×4 wavevectors, with the long-ranged forces of the Born charges. A mode's diffusivity sums its couplings to the others by the heat flux, and we gave that sum's delta function a Gaussian's standard deviation of 1.2 meV, which is four spacings of the lower half of the modes. The modes have Bose–Einstein statistics, and the structure is frozen at every temperature. Anharmonicity, the long free paths of sound waves, any electrons' heat and a film's interfaces are left out.", "known_error": "It usually reads low, and it failed its check on films. For about 55 bulk oxide glasses at room temperature, it gave a median 0.8 of the measured value, and 0.65 to 1.1 for eight in ten. About a quarter of those were measured as diffusivities, which we multiplied by our own heat capacities. For 19 oxide and nitride films the median was 0.8 too, but that range was 0.5 to 1.6, and it predicted the changes between one laboratory's films no better than assuming none. In–Zn and In–Ga–Zn oxides read 0.45 to 0.75, and no oxide of Hf or Zr could be checked. Other temperatures are nearly unchecked, and the cold values can be much lower still, as Si₃N₄'s was at 100 K.", "cautions": ["Some of these results are doubtful; see the notes after them."], "at_300_k_w_per_m_k": 0.69, "along_x_y_and_z_at_300_k_w_per_m_k": [0.651, 0.721, 0.7], "by_temperature_w_per_m_k": {"100 K": 0.354, "150 K": 0.479, "200 K": 0.57, "250 K": 0.639, "300 K": 0.69, "400 K": 0.761, "500 K": 0.803, "600 K": 0.829}, "notes_on_the_results": {"cautions": ["In this cell, some interpolated modes away from Γ are imaginary, and are left out."]}}, "dielectric_response": {"method": "Perturbation theory in r²SCAN+rVV10 by our DFT code, on a shifted 2×2×2 mesh, with the ions' part from the harmonic modes at Γ. One soft mode can dominate that part in a cell.", "known_error": "These weren't themselves checked against measurements. In 356 oxide cells both constants were a median 2% above those of a method in VASP, whose static constant erred by about 25% against measured oxides. That one was 1.6 to 1.8 times too high for five of nine films with much La or Zr, and only 0.4 to 0.6 of the four highest measured constants, those of Nb₂O₅, SrTa₂O₆, LaLuO₃ and a bismuth borate.", "electronic_dielectric_constant": 4.03, "static_dielectric_constant": 18.1, "mean_born_charges_e": {"Al": 3.34, "O": -2.4, "Ta": 6.04}}, "run_times": ["r²SCAN+rVV10 relaxation, perturbation theory with a field and Allen–Feldman sums in our DFT code (100 atoms): 531 s on 16 vCPUs (AMD EPYC)."]}